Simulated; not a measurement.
{"formula": "La2Mg5", "space_group": "Ibam", "property": "relaxed structure and formation energy", "method": {"name": "r²SCAN", "program": "dft", "known_error": "On alloys and other crystals with few anions or none in our tests, it missed measured formation enthalpies by 0.05 eV per atom and volumes by 1.5% on average. Its competing phases and elements may have used any of our builds. Put on one zero, their energies agreed within 0.13 meV per atom in nine of ten, but about one magnetic run in fifty ended in another state."}, "notes": ["A learned potential took the relaxation's first steps, and DFT finished it. No distortion of lower symmetry was looked for, except any that an order of spins or orbitals brings, so the crystal may be unstable against one.", "The hull is built from a list of measured and predicted phases of these elements, in the same method. Most of those were relaxed by a learned potential and then loosely by DFT, which in a few left the potential's cell as it was.", "The states at the Fermi level are averaged over about 0.1 eV.", "A label such as Mg1 counts that element's sites, in the structure's order.", "The formation energy is relative to double hcp La and hcp Mg.", "Our list of phases has no other structure of this formula, so none was compared."], "structure": {"cell": {"a": 7.471, "b": 14.735, "c": 7.258}, "sites": [["La", "8j", 0.2072, 0.3901, 0], ["Mg", "4a", 0, 0, 0.25], ["Mg", "8g", 0, 0.2363, 0.25], ["Mg", "8j", 0.2442, 0.1297, 0]], "relaxed_in": "r²SCAN", "before_relaxation": {"source": "a calculated one from the Alexandria database", "space_group": "Ibam", "cell": {"a": 7.508, "b": 14.644, "c": 7.235}, "sites": [["La", "8j", 0.2053, 0.3901, 0], ["Mg", "4a", 0, 0, 0.25], ["Mg", "8g", 0, 0.2351, 0.25], ["Mg", "8j", 0.2481, 0.129, 0]]}}, "values": {"formation_energy_eV_per_atom": -0.06, "energy_above_hull_meV_per_atom": 91, "cohesive_energy_eV_per_atom": 2.41, "band_gap_eV": 0.0, "states_at_fermi_level_per_eV_per_atom": 0.49, "unenhanced_sommerfeld_coefficient_mJ_per_K2_per_mol_of_atoms": 1.14, "density_g_per_cm3": 3.32, "volume_Å3_per_atom": 28.54, "magnetic_order": "none", "dimensions_of_bonding": 3, "is_polar": false, "nearest_neighbours_Å": {"Mg–Mg": 3.01, "La–Mg": 3.27}, "neighbours": {"La": "10 Mg at 3.27 to 3.66 Å", "Mg1": "8 Mg (4 at 3.20, 2 at 3.48 and 2 at 3.63 Å) and 4 La at 3.27 Å [distorted cuboctahedron]", "Mg2": "7 Mg at 3.01 to 3.63 Å and 4 La (2 at 3.29 and 2 at 3.40 Å)", "Mg3": "6 Mg (2 at 3.01, 2 at 3.20 and 2 at 3.29 Å) and 4 La (1 at 3.47, 1 at 3.55 and 2 at 3.66 Å)"}, "lowest_mixture_of_other_formulas": [{"formula": "LaMg3", "space_group": "Fm-3m", "share_of_atoms": 0.571, "formation_energy_eV_per_atom": -0.152, "structure_is_from": "the Materials Project"}, {"formula": "LaMg2", "space_group": "Fd-3m", "share_of_atoms": 0.429, "formation_energy_eV_per_atom": -0.15, "structure_is_from": "the Materials Project"}], "energy_above_that_mixture_meV_per_atom": 91}, "notes_on_the_results": {"notes": ["No lower state came from starting with parallel or opposed spins."]}, "run_times": {"relaxation_and_ground_state": ["The learned potential PET-MAD, first guess at the structure, which DFT may not use (14 atoms): 14 s on 4 vCPUs (Intel Xeon).", "r²SCAN single point, 7 runs (14 atoms): from 15 s (75 k-points, light settings) to 65 s (75 k-points, spin-polarised, light settings) on 4 vCPUs, summing to 5.1 min.", "r²SCAN single point, 4 runs: from 7 s (14 atoms, 245 k-points) to 21 s (28 atoms, 48 k-points, spin-polarised, light settings) on 16 vCPUs (AMD EPYC), summing to 51 s.", "r²SCAN relaxation (14 atoms, 120 k-points, 6 steps): 9 s on 16 vCPUs (AMD EPYC).", "r²SCAN single point with band energies (14 atoms, 128 k-points, bands at 115 k-points): 15 s on 16 vCPUs (AMD EPYC).", "Together these used 41 vCPU-minutes."]}}